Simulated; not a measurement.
{"formula": "LaNbO4", "space_group": "I4_1/a", "property": "vacancy", "of": {"defect": "La vacancy", "charge": 0}, "method": {"name": "r²SCAN supercell, relaxed in a fixed cell", "program": "dft", "known_error": "In 25 pure metals the vacancy's energy was 0.3 eV from the measured one on average and up to 1.1 eV off, and five vacancies other than O's in compounds with a gap were 0.2 to 1.1 eV too low; no alloy or metallic compound was checked, and of magnetic compounds only two oxides, whose O vacancies were 0.3 and 0.9 eV too high."}, "notes": ["It is in a supercell of 60 atoms that repeats every 10.3 Å.", "In the compound the chemical potential of La is at most its element's, and wherever it is lower, the vacancy costs less by as much.", "Only the neutral defect was calculated, though in a crystal with a gap a charged one may cost less.", "The remaining notes are on the crystal's structure and ground state.", "In a wide-gap oxide of Ti, V, Nb, Ta, Mo or W, the gap in r²SCAN is typically 0 to 15% below the measured edge of absorption, by our tests."], "caution": "Some of these results are doubtful; see the notes after them.", "values": {"formation_energy_with_its_atom_put_in_its_element_eV": 14.86, "the_same_with_no_atom_moved_eV": 17.08, "element_as": "double hcp La (space group P6_3/mmc)", "change_of_net_moment_muB": 1.0}, "structure": {"origin_choice": 2, "cell": {"a": 5.406, "c": 11.625}, "sites": [["La", "4a", 0, 0.25, 0.125], ["Nb", "4b", 0, 0.25, 0.625], ["O", "16f", 0.1609, 0.0067, 0.7109]], "relaxed_in": "r²SCAN", "starting_structure": "a calculated one from the Materials Project"}, "ground_state": {"method": "r²SCAN", "program": "dft", "energy_above_hull_meV_per_atom": 0, "magnetic_order": "none"}, "notes_on_the_results": {"notes": ["Relaxing moves the nearest atoms: 8 O by between 0.18 Å inwards and 0.31 Å outwards. That counts only the distance from the site, and the whole move is up to 1.45 Å. The distances that shorten by 0.4 Å or more, to under 3.6 Å, are 1 Nb–O from 2.95 to 2.01 Å, 1 Nb–O from 2.95 to 2.13 Å, 1 O–O from 2.85 to 1.32 Å, 2 Nb–Nb from 3.97 to 3.47 Å, 1 La–O from 3.96 to 3.04 Å, 1 Nb–O from 4.26 to 3.29 Å and 4 more, which may include new bonds. One further Nb atom moves by 0.7 Å.", "The crystal's gap in r²SCAN is 4.68 eV, and the vacancy leaves 1.0 empty states in it, about 1.3 eV above the valence band, and 8.0 empty states in it, about 4.1 eV above the valence band (from 3.8 to 4.3 eV in this cell). Its filled levels lie up to about 0.2 eV above the valence band.", "Many real oxides, nitrides and halides trap a hole on one or two anions beside a cation's vacancy, and a functional without exact exchange tends to spread it. So such a vacancy's empty levels may lie much deeper in the gap, and nothing here shows that it is a shallow acceptor.", "One La lies 6.7 Å away, about as far as the supercell reaches, yet its bond to one O, which is 4.5 Å from the defect, goes from 2.51 to 2.63 Å. So the distortion may be that of the defect and its copies together, and a lone one's may differ. A learned potential (PET-OMat) gave DFT its first guess. It also pushed the atoms around this vacancy to look for other minima, and the lowest that it reached in that way led DFT to the form that counts. Such a search can miss a still lower one. Four further starting structures for DFT had a new bond between two of the vacancy's anions. Those gave no clearly lower form. Also relaxed: the same site from a starting structure with bonded anions, 0.13 eV higher (its largest move is O's 2.02 Å and its shortest new contact is O–O at 1.33 Å); the same site from a starting structure with bonded anions, 0.25 eV higher (its largest move is O's 1.03 Å and its shortest new contact is O–O at 1.31 Å); the same site from a starting structure with bonded anions, 0.63 eV higher (its largest move is O's 1.84 Å, its shortest new contact is O–O at 1.32 Å and its highest filled level lies about 0.3 eV above the valence band); the same site from the undistorted crystal, 1.20 eV higher."]}, "run_times": {"this_property": ["The learned potential PET-OMat, relaxations of a supercell with a vacancy (59 atoms, 1 defect position): 86 s on 16 vCPUs (AMD EPYC).", "r²SCAN relaxation in a fixed cell, 13 runs (2×2×2 k-mesh): from 23 s (59 atoms, 7 steps) to 2.4 min (59 atoms, 28 steps) on 16 vCPUs (AMD EPYC), summing to 14 min.", "r²SCAN single point, 17 runs (59 atoms, spin-polarised): from 16 s (2×2×2 k-mesh) to 93 s (3×3×3 k-mesh) on 16 vCPUs (AMD EPYC), summing to 11 min.", "r²SCAN single point, 2 runs (12 atoms): 6 s (40 k-points) and 8 s (135 k-points) on 4 vCPUs (AMD EPYC).", "Together these used 6.9 vCPU-hours.", "Its runs, timed or not, include those on the perfect crystal, but not any shared ones behind its element's energy."]}}